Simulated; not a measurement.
{"formula": "Sr3Zn2Si4", "space_group": "C2/m", "property": "Bader charges", "method": {"name": "r²SCAN, with Bader's analysis of the density", "program": "our DFT code", "known_error": "In our tests on over 100 crystals, our DFT code's and VASP's mean charges of an element differed by 0.01 e in the median, and by about 0.3 e at most, in perchlorates, where our DFT code's match a calculation with all the electrons."}, "notes": ["Sites are numbered by element in the order of the structure's list, and are given only where an element's atoms differ by 0.05 e or more.", "A Bader charge is not an oxidation state: in a salt it's usually smaller, and in an alloy it also counts how the atoms share the space.", "Our own script averages the atoms' charges, and gives any maximum of the density on a bond between two like atoms of a non-metal or metalloid to those atoms.", "Electrons between the atoms, as in an electride, count as an atom's unless the density has a maximum there."], "values": {"mean_charges_e": {"Sr": 1.37, "Zn": -0.27, "Si": -0.89}, "charges_of_unlike_sites_e": {"Si1": -0.94, "Si2": -0.84}, "mean_basin_volumes_Å3": {"Sr": 19.7, "Zn": 20.6, "Si": 27.5}}, "structure": {"cell": {"a": 11.753, "b": 4.204, "c": 8.55, "beta": 94.7}, "sites": [["Sr", "2a", 0, 0, 0], ["Sr", "4i", 0.3373, 0, 0.3307], ["Zn", "4i", 0.3879, 0, 0.7167], ["Si", "4i", 0.0579, 0, 0.3902], ["Si", "4i", 0.281, 0, 0.9447]], "relaxed_in": "r²SCAN", "starting_structure": "a calculated one from the Alexandria database"}, "ground_state": {"method": "r²SCAN", "program": "our DFT code", "energy_above_hull_meV_per_atom": 0, "magnetic_order": "none"}, "run_times": {"this_property": ["Our DFT code, r²SCAN single point with Bader charges (9 atoms, 432 k-points): 9 s on 16 vCPUs (AMD EPYC)."]}}